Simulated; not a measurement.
{"formula": "Y4GeO8", "space_group": "Pnma", "property": "point defect", "of": {"defect": "interstitial Ge"}, "method": {"name": "r²SCAN supercell at one k-point, searched from several starting structures in PBEsol, corrected for its size, and set against HSE06's band edges", "program": "VASP 6.6.1, with our DFT code for the band edges and the permittivity, and pydefect 0.10.1 for the correction"}, "notes": ["Charges from +4 to 0 were calculated, in a supercell of 104 atoms whose images lie 8.9 Å apart. There, at one mean-value k-point, away from Γ, VASP relaxed 19 defect structures with PBEsol, and then, with r²SCAN, the best at each charge that the defect held. A relaxation stops, often at its first step in the second functional, once it is predicted to gain under 4 meV more in the first or 8 meV in the second, and that gain is counted. One that runs out of steps may have up to 50 meV left. The size correction (after Kumagai and Oba) uses a static permittivity of 11.3 to 15.3 by axis.", "The remaining notes are on the crystal's structure and ground state.", "The gap in r²SCAN is typically 20 to 30% too narrow, by our tests."], "caution": "Some of these results are doubtful; see the notes after them.", "structure": {"cell": {"a": 18.201, "b": 7.098, "c": 5.438}, "sites": [["Y", "4c", 0.0202, 0.25, 0.0251], ["Y", "4c", 0.2157, 0.25, 0.0289], ["Y", "8d", 0.0975, 0.0067, 0.531], ["Ge", "4c", 0.3205, 0.25, 0.491], ["O", "4c", 0.1215, 0.25, 0.2767], ["O", "4c", 0.1214, 0.25, 0.7764], ["O", "4c", 0.3356, 0.25, 0.8132], ["O", "4c", 0.4016, 0.25, 0.3114], ["O", "8d", 0.0095, 0.5258, 0.2575], ["O", "8d", 0.2261, 0.5557, 0.8645]], "relaxed_in": "r²SCAN", "starting_structure": "a guess, made by putting other elements into another crystal's structure, and relaxing or resizing it with learned potentials"}, "values": {"host_band_gap_eV": 5.0, "stable_charges": [4, 2, 0], "further_charges_may_be_stable": true, "transition_levels": [{"charges": "+4/+2", "above_valence_band_eV": 2.31, "below_conduction_band_eV": 2.69}, {"charges": "+2/0", "above_valence_band_eV": 2.82, "below_conduction_band_eV": 2.18}], "formation_energy_with_fermi_level_at_valence_band_top_eV": {"+4": -6.28, "+3": -3.75, "+2": -1.66, "+1": 1.34, "0": 3.99}, "formation_energy_with_fermi_level_in_mid_gap_eV": 3.35, "growth_for_these_energies": {"favours_the_defect": "most", "chemical_potentials_from_elements_at_0_K_eV": {"Ge": 0.0}, "in_equilibrium_with": ["elemental Ge"]}, "opposite_growth": {"chemical_potentials_from_elements_at_0_K_eV": {"Ge": -3.88}, "in_equilibrium_with": ["O₂ gas at 1000 K and 1 bar", "solid Y₂O₃ from the Materials Project"], "adds_to_formation_energy_eV": 3.88}, "capture_of_a_carrier": {"charge_before": 3, "captures": "hole", "zero_phonon_line_eV": 2.53, "relaxation_energy_eV": 1.74, "mean_phonon_energy_meV": 51, "huang_rhys_factor": null, "classical_barrier_to_nonradiative_capture_eV": 0.09, "emission_peak_if_radiative_eV": null, "emission_width_at_300_K_eV": null}}, "ground_state": {"method": "r²SCAN", "program": "our DFT code", "energy_above_hull_meV_per_atom": 0, "magnetic_order": "none"}, "notes_on_the_results": {"notes": ["Aligned by the mean electrostatic potential, HSE06's valence-band top lies 0.72 eV below r²SCAN's, and its conduction-band bottom 0.29 eV above r²SCAN's, whose gap is 3.99 eV with the supercell's settings. Unless it is said below, a deep level stays put while those edges move, so its depth changes by that edge's shift.", "The level (+4/+2) takes more than one electron at once (negative U), and there the charge +3 lies 0.22 eV higher. The level (+2/0) takes more than one electron at once (negative U), and there the charge +1 lies 0.18 eV higher.", "At a charge of +2, it has 2 O at 1.79 to 1.98 Å, and 2 Y atoms have moved 0.8 Å away from it. At a charge of +4, it has 5 O at 1.87 to 1.91 Å, and 4 O atoms have moved 0.7 to 0.8 Å off their sites. At a charge of 0, it has 3 O at 1.84 to 2.10 Å, and one Ge atom has moved 1.4 Å away from it.", "At a charge of +3 the defect can capture a hole from the valence-band top, which frees 2.53 eV. The atoms then move, by 12.5 amu^½ Å in mass-weighted distance, and give 1.74 eV to phonons, so the emission peaks at 0.79 eV. Of that relaxation, 0.37 eV is the correction for the cell's size, mostly for the ions' polarisation beyond it. The motion and its forces are only those within the cell. By the forces that set off that motion, the phonons' mean energy is 51 meV, and so the Huang–Rhys factor is 34. That makes the band 0.70 eV wide at half its height in the cold, and 0.81 eV at 300 K. The two states' parabolas cross 0.09 eV up, which is the classical barrier to capture without light. Any error in HSE06's gap passes into these energies. This capture is at the level (+4/+3), 2.53 eV above the valence-band top and 2.47 eV below the conduction-band bottom. That isn't among the levels above, since the state at a charge of +3 misses being stable by 0.22 eV where it comes nearest. In that state, with one unpaired electron and 72% of the atoms' spin on one Ge and two O, it has 4 O at 1.76 to 2.02 Å, and 2 Y atoms have moved 0.9 Å away from it. Stiff modes rule the phonons' mean energy, and far softer ones the atoms' motion, so that Huang–Rhys factor can't be trusted. By these energies so much of what the capture frees goes to phonons that it would hardly give light, so its peak and width are only for information. The hole is taken from its band's edge, though by this method it first traps itself in this crystal, by 0.85 eV, which would lower the zero-phonon line by as much. In our tests in GaN, this method's emission peaks were 0.15 to 0.9 eV too low.", "No run was made at a negative charge, since the search stops where PBEsol shows no level of the defect's own for more electrons, so such a state isn't ruled out.", "O₂ is taken as no richer than at 1000 K and 1 bar, and all else is at 0 K. With the Fermi level less than 1.57 eV above the valence-band top its energy is below zero, so it would form until it had pushed the Fermi level back.", "The size correction reaches 1.6 eV, so the energy at a charge of +4 is less sure. Each charge's spin was chosen at a k-point that splits degenerate levels, and in PBEsol unless another came close there, so a higher one may be the true one. Only its likeliest places were calculated, so a lower one may have been missed. Only the nearest neighbours are listed, so longer bonds may be left out. HSE06 often makes so wide a gap too narrow, by a few tenths of an eV or, in the widest, by over 2 eV, so levels may lie further from one edge or both than is given, and one just inside the true gap may be missed. The edges' error also passes into the formation energies of charged states, and of those with a shallow or localised carrier."], "on_the_method": {"known_error": "This sort of defect wasn't checked systematically, but donors' levels deeper than 0.1 eV were 0.4 eV from measured ones on average, and anion vacancies' 0.6 eV; formation energies were 0.5 eV off for Schottky and Frenkel pairs, nearly all in halides, and a like calculation of neutral oxygen vacancies was 0.8 eV off."}}, "run_times": {"this_property": ["Our DFT code, r²SCAN single point (52 atoms, 16 k-points): 28 s on 4 vCPUs (Intel Xeon).", "Our DFT code, HSE06 single point with band energies (52 atoms, 12 k-points, bands at 1 k-point): 2.0 min on 32 vCPUs (AMD EPYC).", "Our DFT code, r²SCAN single point with band energies (52 atoms, 24 k-points, bands at 4 k-points): 14 s on 16 vCPUs (AMD EPYC).", "Our DFT code, r²SCAN DFPT Γ-point phonons, permittivity and Born charges with their ground state (52 atoms, 16 k-points, further k-points of its own for the field's response): 5.3 min on 16 vCPUs (Intel Xeon).", "pydefect, finite-size charge corrections, 20 runs: 2 to 4 s each on 4 vCPUs, summing to 54 s.", "Its runs, timed or not, include those on the perfect crystal, and any on an element, but not those behind its hull of competing phases."]}}